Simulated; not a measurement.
{"formula": "MgNiCoO4", "space_group": "Imma", "property": "electric field gradients and quadrupole couplings", "method": {"name": "r²SCAN+U (U = 2.4 eV on Ni and 2.3 eV on Co)", "program": "our DFT code", "known_error": "In our tests on 74 crystals, none a known magnet or with a U, 83 quadrupole couplings lay typically 10% from the measured ones, but small ones can be far off, and in four salts with nearly degenerate d orbitals Fe's Mössbauer splittings were mostly 1.6 to 3 times too large."}, "notes": ["The gradients are for atoms at rest. Vzz is the tensor's principal value of largest size. A coupling is the size of eQVzz/h, for the isotope's tabulated quadrupole moment Q (Stone, IAEA, INDC(NDS)-0833, 2021). A site's number counts its element's sites in the structure's order.", "The gradient at Ni is less sure than the known error says. In our repeats of gradients over 0.3 × 10²¹ V/m² that passed our other checks, our DFT code's and VASP's sizes differed by over a quarter at 17 of 48 sites of Ni and 12 of 44 of Ir, against 4% of all others.", "The gradients are those of the magnetic state, whose order, uneven filling of the orbitals or slight distortion can give a site a gradient or an asymmetry that the structure's symmetry forbids. Where it makes a site's atoms differ, the largest is given. An NQR line leaves out the hyperfine field of that order, which would split it.", "The remaining notes are on the crystal's structure and ground state.", "r²SCAN+U can choose the wrong magnetic order, or give one to a crystal that really has none."], "caution": "Some of these results are doubtful; see the notes after them.", "structure": {"cell": {"a": 5.706, "b": 5.692, "c": 8.359}, "sites": [["Mg", "4e", 0, 0.25, 0.6187], ["Ni", "4a", 0, 0, 0], ["Co", "4c", 0.25, 0.25, 0.25], ["O", "8h", 0, 0.0264, 0.2476], ["O", "8i", 0.2221, 0.25, 0.022]], "relaxed_in": "r²SCAN+U (U = 2.4 eV on Ni and 2.3 eV on Co)", "starting_structure": "a calculated one from the Alexandria database"}, "values": {"sites": {"Mg": {"Vzz_1e21_V_per_m2": 0.89, "asymmetry": 0.82, "isotope": "25Mg", "quadrupole_coupling_size_MHz": 4.3, "highest_NQR_line_MHz": 1.17}, "Ni": {"Vzz_1e21_V_per_m2": -7.97, "asymmetry": 0.19, "isotope": "61Ni", "quadrupole_coupling_size_MHz": 31.2, "highest_NQR_line_MHz": 15.7}, "Co": {"Vzz_1e21_V_per_m2": 2.51, "asymmetry": 0.08, "Vzz_axis": "towards a neighbouring O", "isotope": "59Co", "quadrupole_coupling_size_MHz": 25.5, "highest_NQR_line_MHz": 5.46}, "O1": {"Vzz_1e21_V_per_m2": -3.66, "asymmetry": 0.71, "isotope": "17O", "quadrupole_coupling_size_MHz": 2.26, "highest_NQR_line_MHz": 0.629}, "O2": {"Vzz_1e21_V_per_m2": -3.91, "asymmetry": 0.11, "isotope": "17O", "quadrupole_coupling_size_MHz": 2.42, "highest_NQR_line_MHz": 0.725}}}, "ground_state": {"method": "r²SCAN+U", "program": "our DFT code", "energy_above_hull_meV_per_atom": 28, "magnetic_order": "ferromagnetic"}, "notes_on_the_results": {"notes": ["Among the atoms of Co, Vzz lies along 2 different directions.", "By Löwdin's projections, Co's d orbitals hold 7.24 electrons, and dxy + dx²−y² − (dxz + dyz)/2 − dz² is +0.06, with z along the axis of Vzz. These counts move charge from anions to cations, so they compare only between sites with like neighbours, and to about 0.03 electron. A positive imbalance makes Vzz more positive, but uneven p orbitals, which aren't counted, often outweigh it.", "At Mg, Ni, O1 and O2, a coarser mesh of k-points may change the gradient by up to a quarter, or by 0.04 × 10²¹ V/m² where it is small.", "Where the asymmetry is near 1, Vzz's sign and axis say little.", "The remaining notes are on the crystal's structure and ground state.", "The electrons with a U may settle in several states, and this is the lowest that a search found in this cell.", "The crystal comes out as a metal with its U, which suits insulators: a U favours moments, and an order of charges or orbitals that would open a gap can be missed."]}, "run_times": {"this_property": ["Our DFT code, r²SCAN+U single point with electric field gradients, 2 runs (14 atoms, spin-polarised): 50 s (9×9×9 k-mesh) and 84 s (11×11×11 k-mesh) on 16 vCPUs (AMD EPYC).", "Our DFT code, r²SCAN+U single point (14 atoms, 9×9×9 k-mesh, spin-polarised): 54 s on 16 vCPUs (AMD EPYC).", "Together these used 50 vCPU-minutes."]}}